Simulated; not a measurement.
{"formula": "C12H13N3O4", "space_group": "Cc", "property": "orbital make-up of the electronic states", "method": {"name": "r²SCAN+rVV10, with Löwdin's projections of the states", "program": "our DFT code", "known_error": "In our tests on 61 crystals, our DFT code and VASP agreed within 0.05 eV on a centre and 1 point on a share nine times in ten, but another choice of orbitals often changes a share by 10 to 60% of itself, and typically moves a centre by 0.1 eV, or by 0.3 for an early metal's d and 0.7 for a metal's p."}, "notes": ["Our DFT code projects the states on free atoms' orbitals, made orthogonal by Löwdin's method, and our own script averages over energy, so counts and shares are approximate.", "A shell's centre is the mean energy of the middle 80% of its filled states, over all its element's atoms, and its marks are the means around their 10% and 90% points. Its count includes its share of the bonds, so a formally empty shell has one too.", "Energies are from the valence-band top, and states are counted down to −12 eV. A shell may have gaps between its marks, so its centre is a mean and needn't be a level. Weight in a distant band can pull a mark far out, and the centre too.", "The shares of the highest filled and the lowest empty state are means over any states that are degenerate with them. Those within 0.3 eV can differ, since a flatter band nearby can outweigh that state.", "The rest of the states lies in shells that aren't named, such as most elements' outer s, or in no orbital, as between the atoms.", "The remaining notes are on the crystal's structure and ground state.", "In a crystal of molecules, the gap in r²SCAN+rVV10 was typically 35 to 45% narrower than by G₀W₀ in our tests."], "caution": "Some of these results are doubtful; see the notes after them.", "structure": {"cell": {"a": 13.028, "b": 12.951, "c": 9.257, "beta": 130.78}, "sites": [["C", "4a", 0, 0.0226, 0], ["C", "4a", -0.0001, 0.3105, 0.0385], ["C", "4a", 0.1182, 0.386, 0.7632], ["C", "4a", 0.1519, 0.4815, 0.8531], ["C", "4a", 0.2091, 0.3336, 0.7586], ["C", "4a", 0.276, 0.4736, 0.432], ["C", "4a", 0.3027, 0.2072, 0.1503], ["C", "4a", 0.3355, 0.377, 0.845], ["C", "4a", 0.3675, 0.4759, 0.9264], ["C", "4a", 0.3599, 0.2961, 0.2538], ["C", "4a", 0.4394, 0.1044, 0.4258], ["C", "4a", 0.4616, 0.2895, 0.4553], ["H", "4a", 0.0062, 0.018, 0.8875], ["H", "4a", 0.0204, 0.3511, 0.6952], ["H", "4a", 0.0777, 0.319, 0.1913], ["H", "4a", 0.0852, 0.023, 0.6187], ["H", "4a", 0.0914, 0.1399, 0.2104], ["H", "4a", 0.082, 0.4777, 0.3589], ["H", "4a", 0.1822, 0.2595, 0.6877], ["H", "4a", 0.2245, 0.2076, -0.0034], ["H", "4a", 0.3019, 0.3982, 0.4987], ["H", "4a", 0.3004, 0.0488, 0.1489], ["H", "4a", 0.3244, 0.3695, 0.1801], ["H", "4a", 0.4011, 0.2581, 0.8022], ["H", "4a", 0.4657, 0.0265, 0.4811], ["O", "4a", 0.2266, 0.2094, 0.4623], ["O", "4a", 0.2271, 0.0422, 0.4675], ["O", "4a", 0.3553, 0.1282, 0.7337], ["O", "4a", 0.4316, 0.3285, 0.8544], ["N", "4a", 0.0223, 0.1276, 0.0672], ["N", "4a", 0.2691, 0.1275, 0.5541], ["N", "4a", 0.3418, 0.1137, 0.2346]], "relaxed_in": "r²SCAN+rVV10", "starting_structure": "a measured one from the Crystallography Open Database"}, "values": {"filled_shells": {"C 2p": {"electrons_per_atom": 2.8, "centre_eV": -5.12, "lower_mark_eV": -9.5, "upper_mark_eV": -1.2}, "H 1s": {"electrons_per_atom": 0.6, "centre_eV": -6.36, "lower_mark_eV": -10.3, "upper_mark_eV": -3.5}, "O 2p": {"electrons_per_atom": 4.5, "centre_eV": -4.12, "lower_mark_eV": -9.0, "upper_mark_eV": -1.4}, "N 2p": {"electrons_per_atom": 2.9, "centre_eV": -6.72, "lower_mark_eV": -10.0, "upper_mark_eV": -1.4}}, "shares_within_0.3_eV_of_the_valence_band_top_percent": {"C 2p": 72, "O 2p": 23, "H 1s": 2, "N 2p": 1, "the rest": 1}, "shares_within_0.3_eV_of_the_conduction_band_bottom_percent": {"C 2p": 32, "N 2p": 32, "O 2p": 30, "H 1s": 1, "the rest": 5}, "shares_of_the_highest_filled_state_percent": {"C 2p": 72, "O 2p": 22, "N 2p": 3, "H 1s": 2, "the rest": 1}, "shares_of_the_lowest_empty_state_percent": {"C 2p": 35, "N 2p": 30, "O 2p": 28, "H 1s": 1, "the rest": 6}}, "ground_state": {"method": "r²SCAN+rVV10", "program": "our DFT code", "energy_above_hull_meV_per_atom": 303, "magnetic_order": "none"}, "notes_on_the_results": {"notes": ["What a shell has below the lowest energy that is counted, as in the 2s bands of N, O and F, is left out, so its count can be short. That limit may run through a band here, so the marks and centres of H 1s may depend on it.", "The remaining notes are on the crystal's structure and ground state.", "Its volume ends 7% smaller and its cell's c ends 8% shorter than in the measured structure from which it began. The calculation leaves out thermal and zero-point expansion."]}, "run_times": {"this_property": ["Our DFT code, r²SCAN+rVV10 single point with density of states (64 atoms, 4×4×4 k-mesh, 392-point k-mesh for the density of states): 3.7 min on 16 vCPUs (Intel Xeon)."]}}